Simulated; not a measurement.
{"formula": "ScInCrF6", "space_group": "C2", "property": "electric field gradients and quadrupole couplings", "method": {"name": "r²SCAN+U (U = 1 eV on Cr)", "program": "dft", "known_error": "In our tests on 74 crystals, none a known magnet or with a U, 83 quadrupole couplings lay typically 10% from the measured ones, but small ones can be far off, and in four salts with nearly degenerate d orbitals Fe's Mössbauer splittings were mostly 1.6 to 3 times too large."}, "notes": ["The gradients are for atoms at rest. Vzz is the tensor's principal value of largest size. A coupling is the size of eQVzz/h, for the isotope's tabulated quadrupole moment Q (Stone, IAEA, INDC(NDS)-0833, 2021). A site's number counts its element's sites in the structure's order.", "Spin–orbit coupling is left out, which can move the gradients at and beside In. In our tests it moved some heavy elements' by next to nothing, and Bi's in Bi₂Se₃ by over half.", "The gradients are those of the magnetic state, whose order, uneven filling of the orbitals or slight distortion can give a site a gradient or an asymmetry that the structure's symmetry forbids. Where it makes a site's atoms differ, the largest is given. An NQR line leaves out the hyperfine field of that order, which would split it.", "The remaining notes are on the crystal's structure and ground state.", "In our tests on five chlorides and bromides, the gap in r²SCAN with a U was up to 1.5 eV too narrow. We have tested no fluoride, whose gap may be several eV too narrow.", "r²SCAN+U can choose the wrong magnetic order, or give one to a crystal that really has none."], "caution": "Some of these results are doubtful; see the notes after them.", "values": {"sites": {"Sc": {"Vzz_1e21_V_per_m2": 1.76, "asymmetry": 0.56, "isotope": "45Sc", "quadrupole_coupling_size_MHz": 9.35, "highest_NQR_line_MHz": 1.94}, "In": {"Vzz_1e21_V_per_m2": 3.44, "asymmetry": 0.16, "Vzz_axis": "at 81° to its shortest bond (to F)", "isotope": "115In", "quadrupole_coupling_size_MHz": 64.3, "highest_NQR_line_MHz": 10.7}, "Cr": {"Vzz_1e21_V_per_m2": -4.47, "asymmetry": 0.42, "isotope": "53Cr", "quadrupole_coupling_size_MHz": 16.2, "highest_NQR_line_MHz": 8.35}, "F1": {"Vzz_1e21_V_per_m2": 4.01, "asymmetry": 0.9}, "F2": {"Vzz_1e21_V_per_m2": -2.53, "asymmetry": 0.99}, "F3": {"Vzz_1e21_V_per_m2": 5.16, "asymmetry": 0.73}}}, "structure": {"cell": {"a": 5.813, "b": 9.477, "c": 5.778, "beta": 91.19}, "sites": [["Sc", "2a", 0, 0, 0], ["In", "2b", 0, 0.6815, 0.5], ["Cr", "2a", 0, 0.3354, 0], ["F", "4c", 0.1276, 0.1732, 0.1802], ["F", "4c", 0.1447, 0.8662, 0.2223], ["F", "4c", 0.1945, 0.4795, 0.1631]], "relaxed_in": "r²SCAN+U (U = 1 eV on Cr)", "starting_structure": "a calculated one from the Alexandria database"}, "ground_state": {"method": "r²SCAN+U", "program": "dft", "energy_above_hull_meV_per_atom": 119, "magnetic_order": "ferromagnetic", "kind_of_order_is_decided_in_this_method": false}, "notes_on_the_results": {"notes": ["By Löwdin's projections, In's p orbital along the axis of Vzz holds 0.13 electrons, and the two across it 0.17 each on average. These counts move charge from anions to cations, so they compare only between sites with like neighbours, and to about 0.03 electron. In our tests an imbalance of under 0.2 electron followed the gradient poorly.", "Where the asymmetry is near 1, Vzz's sign and axis say little.", "The remaining notes are on the crystal's structure and ground state.", "The magnetic order is undecided, since the lowest states are too close to rank with confidence.", "The electrons with a U may settle in several states, and this is the lowest that a search found in this cell."]}, "run_times": {"this_property": ["r²SCAN+U single point with electric field gradients (9 atoms, 288 k-points, spin-polarised): 23 s on 16 vCPUs (AMD EPYC).", "r²SCAN+U single point (9 atoms, 288 k-points, spin-polarised): 29 s on 16 vCPUs (AMD EPYC).", "Together these used 14 vCPU-minutes."]}}